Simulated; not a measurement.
{"formula": "C10H8ClN3O4", "space_group": "P2_1", "property": "Bader charges", "method": {"name": "r²SCAN+rVV10, with Bader's analysis of the density", "program": "our DFT code", "known_error": "In our tests on over 100 crystals, our DFT code's and VASP's mean charges of an element differed by 0.01 e in the median, and by about 0.3 e at most, in perchlorates, where our DFT code's match a calculation with all the electrons."}, "notes": ["Sites are numbered by element in the order of the structure's list, and are given only where an element's atoms differ by 0.05 e or more.", "A Bader charge is not an oxidation state: in a salt it's usually smaller, and in an alloy it also counts how the atoms share the space.", "Our own script averages the atoms' charges, and gives any maximum of the density on a bond between two like atoms of a non-metal or metalloid to those atoms.", "The remaining notes are on the crystal's structure and ground state.", "In a crystal of molecules, the gap in r²SCAN+rVV10 was typically 35 to 45% narrower than by G₀W₀ in our tests."], "values": {"mean_charges_e": {"C": 0.41, "H": 0.25, "O": -0.88, "N": -0.79, "Cl": -0.22}, "charges_of_unlike_sites_e": {"C1": 0.0, "C2": 0.0, "C3": 0.07, "C4": 1.79, "C5": 0.0, "C6": 0.06, "C7": 0.41, "C8": 0.25, "C9": 0.41, "C10": 1.11, "H1": 0.09, "H2": 0.17, "H3": 0.15, "H4": 0.58, "H5": 0.13, "H6": 0.15, "H7": 0.58, "H8": 0.16, "O1": -1.26, "O2": -1.26, "O3": -0.5, "O4": -0.5, "N1": -1.37, "N2": 0.38, "N3": -1.37}, "mean_basin_volumes_Å3": {"C": 9.5, "H": 4.6, "O": 16.8, "N": 11.7, "Cl": 28.3}}, "structure": {"cell": {"a": 9.001, "b": 5.662, "c": 10.529, "beta": 97.53}, "sites": [["C", "2a", 0.0147, 0, 0.3161], ["C", "2a", 0.0562, 0.1665, 0.412], ["C", "2a", 0.1056, 0.8017, 0.3097], ["C", "2a", 0.1279, 0.5445, 0.7734], ["C", "2a", 0.1841, 0.1398, 0.499], ["C", "2a", 0.2334, 0.7666, 0.3969], ["C", "2a", 0.2488, 0.0685, 0.0681], ["C", "2a", 0.2692, 0.9377, 0.4903], ["C", "2a", 0.3618, 0.1709, 0.1483], ["C", "2a", 0.4404, 0.824, 0.0915], ["H", "2a", 0.0142, 0.82, 0.5829], ["H", "2a", 0.1366, 0.1279, 0.0355], ["H", "2a", 0.2177, 0.2708, 0.5722], ["H", "2a", 0.2368, 0.7268, 0.975], ["H", "2a", 0.3018, 0.61, 0.3942], ["H", "2a", 0.3682, 0.3365, 0.1986], ["H", "2a", 0.4117, 0.5424, 0.7884], ["H", "2a", 0.4901, 0.171, 0.9146], ["O", "2a", 0.1187, 0.5605, 0.891], ["O", "2a", 0.2433, 0.5689, 0.7192], ["O", "2a", 0.4177, 0.0356, 0.6778], ["O", "2a", 0.4878, 0.7446, 0.567], ["N", "2a", 0.3008, 0.8527, 0.0336], ["N", "2a", 0.4004, 0.9033, 0.5846], ["N", "2a", 0.4798, 0.0152, 0.1613], ["Cl", "2a", 0.056, 0.5867, 0.1946]], "relaxed_in": "r²SCAN+rVV10", "starting_structure": "a measured one from the Crystallography Open Database"}, "ground_state": {"method": "r²SCAN+rVV10", "program": "our DFT code", "energy_above_hull_meV_per_atom": 359, "magnetic_order": "none"}, "notes_on_the_results": {"notes": ["The remaining notes are on the crystal's structure and ground state.", "Its volume ends 7% smaller than in the measured structure from which it began. The calculation leaves out thermal and zero-point expansion."]}, "run_times": {"this_property": ["Our DFT code, r²SCAN+rVV10 single point with Bader charges (52 atoms, 80 k-points): 55 s on 16 vCPUs (Intel Xeon)."]}}